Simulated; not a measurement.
{"formula": "Ti4AlGe6Si", "space_group": "I-4m2", "property": "orbital make-up of the electronic states", "method": {"name": "r²SCAN, with Löwdin's projections of the states", "program": "our DFT code", "known_error": "In our tests on 61 crystals, our DFT code and VASP agreed within 0.05 eV on a centre and 1 point on a share nine times in ten, but another choice of orbitals often changes a share by 10 to 60% of itself, and typically moves a centre by 0.1 eV, or by 0.3 for an early metal's d and 0.7 for a metal's p."}, "notes": ["Our DFT code projects the states on free atoms' orbitals, made orthogonal by Löwdin's method, and our own script averages over energy, so counts and shares are approximate.", "A shell's centre is the mean energy of the middle 80% of its filled states, over all its element's atoms, and its marks are the means around their 10% and 90% points. Its count includes its share of the bonds, so a formally empty shell has one too.", "Energies are from the Fermi level, and states are counted down to −17 eV. A shell may have gaps between its marks, so its centre is a mean and needn't be a level. Weight in a distant band can pull a mark far out, and the centre too.", "Densities of states are of both spins, and are converged to about 5%, except beside narrow peaks and in dips. Those at the Fermi level are averaged over about 0.1 eV, so beside a steep edge they take in its tail.", "The rest of the states lies in shells that aren't named, such as most elements' outer s, or in no orbital, as between the atoms. Most metals' empty p shells aren't projected on, so their neighbours' counts and shares take in part of that weight."], "structure": {"cell": {"a": 3.649, "c": 28.274}, "sites": [["Ti", "4e", 0, 0, 0.1785], ["Ti", "4f", 0, 0.5, 0.0751], ["Al", "2a", 0, 0, 0], ["Ge", "2b", 0, 0, 0.5], ["Ge", "2c", 0, 0.5, 0.25], ["Ge", "4e", 0, 0, 0.3446], ["Ge", "4f", 0, 0.5, 0.591], ["Si", "2d", 0, 0.5, 0.75]], "relaxed_in": "r²SCAN", "starting_structure": "a calculated one, made by putting other elements into a structure from the Materials Project or the Crystallography Open Database and relaxing it with the learned potential PET-OMat"}, "values": {"filled_shells": {"Ti 3d": {"electrons_per_atom": 3.1, "centre_eV": -2.01, "lower_mark_eV": -5.9, "upper_mark_eV": -0.4}, "Al 3p": {"electrons_per_atom": 2.1, "centre_eV": -4.68, "lower_mark_eV": -10.7, "upper_mark_eV": -1.0}, "Ge 4s": {"electrons_per_atom": 1.4, "centre_eV": -8.99, "lower_mark_eV": -11.9, "upper_mark_eV": -3.8}, "Ge 4p": {"electrons_per_atom": 2.8, "centre_eV": -3.88, "lower_mark_eV": -8.7, "upper_mark_eV": -1.4}, "Si 3p": {"electrons_per_atom": 2.7, "centre_eV": -4.07, "lower_mark_eV": -9.9, "upper_mark_eV": -1.1}}, "states_at_the_fermi_level_per_eV_per_atom": 0.22, "mean_states_per_eV_per_atom_in_ranges_from_the_fermi_level": {"−1.5 to 0 eV": 0.45, "−0.3 to 0 eV": 0.31, "0 to 0.3 eV": 0.17, "0 to 1.5 eV": 0.48}, "shares_at_the_fermi_level_percent": {"Ti 3d": 75, "Ge 4p": 15, "Si 3p": 4, "Al 3p": 2, "Ge 4s": 1, "the rest": 3}, "states_at_the_fermi_level_per_eV_per_atom_of_its_element": {"Ti 3d": 0.5, "Al 3p": 0.059, "Ge 4s": 0.004, "Ge 4p": 0.066, "Si 3p": 0.094}}, "ground_state": {"method": "r²SCAN", "program": "our DFT code", "energy_above_hull_meV_per_atom": 19, "magnetic_order": "none"}, "notes_on_the_results": {"notes": ["Within 1.5 eV of the Fermi level the density of states, per eV and atom and averaged over about 0.1 eV, is highest (0.85) at the upper end of that range. Within 1.5 eV of the Fermi level it is lowest (0.16) at +0.15 eV."]}, "run_times": {"this_property": ["Our DFT code, r²SCAN single point with density of states (12 atoms, 10×10×10 k-mesh, 18×18×18 k-mesh for the density of states): 82 s on 16 vCPUs (AMD EPYC)."]}}